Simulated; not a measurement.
{"formula": "Sc2Pt2Zn15", "space_group": "R-3m", "property": "relaxed structure and formation energy", "method": {"name": "r²SCAN", "program": "dft", "known_error": "On alloys and other crystals with few anions or none in our tests, it missed measured formation enthalpies by 0.05 eV per atom and volumes by 1.5% on average. Its competing phases and elements may have used any of our builds. Put on one zero, their energies agreed within 0.13 meV per atom in nine of ten, but about one magnetic run in fifty ended in another state."}, "notes": ["A learned potential took the relaxation's first steps, and DFT finished it. No distortion of lower symmetry was looked for, except any that an order of spins or orbitals brings, so the crystal may be unstable against one.", "The values with spin–orbit coupling rest on a further run, with no atom moved. All the others leave it out.", "The hull is built from a list of measured and predicted phases of these elements, in the same method. Most of those were relaxed by a learned potential and then loosely by DFT, which in a few left the potential's cell as it was.", "In our tests the cohesive energies of 22 transition metals missed by 0.4 eV per atom on average, and a compound carries its elements' errors in proportion.", "The states at the Fermi level are averaged over about 0.1 eV.", "A label such as Zn1 counts that element's sites, in the structure's order.", "The formation energy is relative to hcp Sc (ferromagnetic in r²SCAN, unlike the real metal; the moments lower that metal by about 40 meV per Sc atom), fcc Pt and hcp Zn.", "Our list of phases has no other structure of this formula, so none was compared."], "values": {"formation_energy_eV_per_atom": -0.328, "energy_above_hull_meV_per_atom": 43, "cohesive_energy_eV_per_atom": 2.51, "band_gap_eV": 0.0, "states_at_fermi_level_per_eV_per_atom": 0.42, "unenhanced_sommerfeld_coefficient_mJ_per_K2_per_mol_of_atoms": 0.99, "density_g_per_cm3": 8.51, "volume_Å3_per_atom": 15.0, "magnetic_order": "none", "formation_energy_with_spin_orbit_eV_per_atom": -0.322, "band_gap_with_spin_orbit_eV": 0.0, "states_at_fermi_level_with_spin_orbit_per_eV_per_atom": 0.41, "dimensions_of_bonding": 3, "is_polar": false, "nearest_neighbours_Å": {"Zn–Zn": 2.5, "Pt–Zn": 2.62, "Sc–Pt": 2.8}, "neighbours": {"Sc": "1 Pt at 2.80 Å and 18 Zn at 3.12 to 3.40 Å", "Pt": "12 Zn (3 at 2.62, 3 at 2.76 and 6 at 2.95 Å), 1 Sc at 2.80 Å and 1 Pt at 2.92 Å", "Zn1": "8 Zn (4 at 2.51 and 4 at 2.58 Å), 2 Pt at 2.62 Å and 2 Sc at 3.31 Å [icosahedron]", "Zn2": "8 Zn at 2.51 to 2.71 Å, 2 Pt at 2.95 Å and 2 Sc at 3.13 Å [distorted icosahedron]", "Zn3": "8 Zn at 2.50 to 2.71 Å, 1 Pt at 2.76 Å and 3 Sc (1 at 3.12, 1 at 3.24 and 1 at 3.40 Å)"}, "lowest_mixture_of_other_formulas": [{"formula": "Sc2Zn17", "space_group": "R-3m", "share_of_atoms": 0.5, "formation_energy_eV_per_atom": -0.212, "structure_is_by_analogy": true}, {"formula": "Pt2Zn11", "space_group": "I-43m", "share_of_atoms": 0.342, "formation_energy_eV_per_atom": -0.306, "structure_is_by_analogy": true}, {"formula": "ScPtZn", "space_group": "Cmcm", "share_of_atoms": 0.158, "formation_energy_eV_per_atom": -1.015, "structure_is_from": "the Materials Project"}], "energy_above_that_mixture_meV_per_atom": 43}, "structure": {"cell": {"a": 8.783, "c": 12.8}, "sites": [["Sc", "6c", 0, 0, 0.3332], ["Pt", "6c", 0, 0, 0.1142], ["Zn", "9d", 0.5, 0, 0.5], ["Zn", "18f", 0.2912, 0, 0], ["Zn", "18h", 0.1616, 0.8384, 0.4828]], "relaxed_in": "r²SCAN", "before_relaxation": {"source": "a calculated one from the Alexandria database", "space_group": "R-3m", "cell": {"a": 8.871, "c": 13.057}, "sites": [["Sc", "6c", 0, 0, 0.3299], ["Pt", "6c", 0, 0, 0.1139], ["Zn", "9d", 0.5, 0, 0.5], ["Zn", "18f", 0.2911, 0, 0], ["Zn", "18h", 0.1616, 0.8384, 0.4808]]}}, "notes_on_the_results": {"notes": ["No lower state came from starting with parallel or opposed spins."]}, "run_times": {"relaxation_and_ground_state": ["The learned potential PET-MAD, first guess at the structure, which DFT may not use (19 atoms): 13 s on 4 vCPUs (AMD EPYC).", "r²SCAN single point, 3 runs (19 atoms): from 17 s (128 k-points, light settings) to 29 s (112 k-points, light settings) on 4 vCPUs (Intel Xeon), summing to 64 s.", "r²SCAN single point, 9 runs: from 11 s (19 atoms, 112 k-points, spin-polarised, light settings) to 66 s (38 atoms, 56 k-points, spin-polarised, light settings) on 16 vCPUs, summing to 4.4 min.", "r²SCAN relaxation, 2 runs (19 atoms): 23 s (175 k-points, 5 steps) and 27 s (400 k-points, 4 steps) on 16 vCPUs (Intel Xeon).", "r²SCAN single point with band energies (19 atoms, 175 k-points, bands at 98 k-points): 27 s on 16 vCPUs (AMD EPYC).", "r²SCAN single point with density of states (19 atoms, 80 k-points, 640-point k-mesh for the density of states): 19 s on 16 vCPUs (Intel Xeon).", "r²SCAN+SOC single point with density of states (19 atoms, 80 k-points, 640-point k-mesh for the density of states): 68 s on 16 vCPUs (Intel Xeon).", "Together these used 2.0 vCPU-hours."]}}